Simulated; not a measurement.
{"formula": "Ag2ZnSiO4", "space_group": "I-4", "property": "Bader charges", "method": {"name": "r²SCAN, with Bader's analysis of the density", "program": "our DFT code", "known_error": "In our tests on over 100 crystals, our DFT code's and VASP's mean charges of an element differed by 0.01 e in the median, and by about 0.3 e at most, in perchlorates, where our DFT code's match a calculation with all the electrons."}, "notes": ["A Bader charge is not an oxidation state: in a salt it's usually smaller, and in an alloy it also counts how the atoms share the space.", "Our own script averages the atoms' charges, and gives any maximum of the density on a bond between two like atoms of a non-metal or metalloid to those atoms.", "The remaining notes are on the crystal's structure and ground state.", "r²SCAN puts Cu's and Ag's filled d levels too high, so such a compound's gap is typically 0.8 to 1.5 eV too narrow, and can close."], "values": {"mean_charges_e": {"Ag": 0.64, "Zn": 1.35, "Si": 3.3, "O": -1.48}, "mean_basin_volumes_Å3": {"Ag": 18.6, "Zn": 10.0, "Si": 2.8, "O": 13.3}}, "structure": {"cell": {"a": 4.996, "c": 8.272}, "sites": [["Ag", "2a", 0, 0, 0], ["Ag", "2c", 0, 0.5, 0.25], ["Zn", "2b", 0, 0, 0.5], ["Si", "2d", 0, 0.5, 0.75], ["O", "8g", 0.1519, 0.2773, 0.6376]], "relaxed_in": "r²SCAN", "starting_structure": "a calculated one from the Alexandria database"}, "ground_state": {"method": "r²SCAN", "program": "our DFT code", "energy_above_hull_meV_per_atom": 14, "magnetic_order": "none"}, "run_times": {"this_property": ["Our DFT code, r²SCAN single point with Bader charges (8 atoms, 432 k-points): 16 s on 4 vCPUs (AMD EPYC)."]}}